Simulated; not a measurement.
{"material": "amorphous Al₇₈Zr₂₂ oxide", "nominal_atomic_percent": {"Al": 29.89, "O": 61.69, "Zr": 8.43}, "how_its_cells_were_made": "The learned potential PET-MAD-S 1.6 cooled 6 melts of about 100 atoms (starting temperature 3500 to 4100 K) at 76 to 90 K/ps, with its pressure corrected to DFT's, to 45% of their starting temperature, and then to 300 K in a few ps. VASP, in r²SCAN+rVV10 without spin, then relaxed each glass's atoms and volume at 0 K. Springs kept the hot anions from pairing. So fast a quench leaves more disorder than a real glass has, and the composition may really crystallise or unmix.", "cell": "Number 1 of 6. One cell's values scatter about the glass's.", "atoms_in_the_cell": {"Al": 30, "O": 61, "Zr": 8}, "structure": {"method": "A learned potential's quench, last relaxed in r²SCAN+rVV10 by our DFT code.", "cubic_cell_side_angstrom": 10.44, "positions_angstrom": {"Al": [[10.37, 4.54, 9.69], [0.18, 1.56, 0.02], [7.03, 3.37, 5.6], [3.88, 1.57, 1.72], [9.68, 7.93, 6.7], [3.2, 9.48, 1.86], [10.03, 4.75, 4.2], [3.04, 1.97, 9.13], [3.31, 10.24, 6.6], [2.37, 3.7, 4.25], [8.37, 5.84, 6.24], [6.05, 2.36, 8.05], [9.36, 7.32, 9.32], [5.49, 6.99, 2.03], [5.16, 3.95, 2.63], [6.83, 2.05, 0.52], [3.16, 6.74, 3.06], [7.66, 3.16, 2.86], [1.26, 8.39, 4.89], [1.75, 0.76, 4.18], [8.26, 10.04, 9.25], [9.31, 0.97, 2.68], [5.76, 4.8, 10.28], [3.3, 2.83, 6.58], [5.25, 10.33, 9.77], [10.21, 3.28, 6.65], [3.82, 7.88, 8.21], [1.99, 7.14, 0.19], [3.28, 5.22, 9.12], [1.91, 5.94, 6.08]], "O": [[0.32, 7.53, 10.31], [5.1, 3.12, 6.71], [10.11, 3.71, 8.26], [6.9, 0.48, 10.1], [2.63, 9.17, 7.83], [0.86, 7.36, 6.3], [8.89, 3.95, 5.6], [8.14, 1.85, 4.05], [9.39, 6.32, 4.8], [8.26, 2.04, 1.57], [6.68, 4.27, 1.57], [6.27, 6.43, 0.54], [2.92, 0.54, 2.83], [2.91, 2.36, 0.48], [6.55, 3.22, 9.59], [0.32, 3.28, 0.47], [9.47, 7.23, 2.34], [7.82, 7.6, 6.08], [1.23, 8.79, 3.17], [3.33, 4.52, 5.53], [4.94, 7.42, 6.72], [2.48, 2.17, 5.05], [2.46, 6.9, 4.62], [2.17, 6.22, 1.73], [1.08, 4.26, 3.2], [9.06, 5.63, 10.23], [8.38, 8.53, 10.15], [0.07, 0.53, 1.39], [6.29, 3.59, 4.0], [9.86, 9.17, 5.37], [10.02, 8.89, 8.14], [6.95, 7.17, 2.95], [2.03, 8.87, 0.77], [8.85, 9.69, 2.75], [2.98, 3.56, 8.27], [7.74, 10.07, 7.53], [4.16, 8.11, 2.45], [6.81, 5.05, 6.26], [2.74, 1.29, 7.35], [7.27, 9.74, 4.9], [1.56, 1.03, 9.47], [0.07, 1.15, 3.98], [4.62, 5.68, 2.92], [2.95, 6.12, 7.5], [4.9, 10.29, 6.05], [9.58, 0.76, 9.28], [8.84, 4.49, 2.88], [1.58, 5.26, 9.91], [3.46, 3.33, 2.82], [10.31, 1.47, 6.67], [0.86, 4.45, 5.69], [2.05, 9.93, 5.4], [4.03, 4.62, 0.34], [7.36, 2.08, 6.78], [3.45, 7.04, 9.71], [5.14, 5.26, 8.62], [5.51, 2.21, 1.74], [5.24, 9.0, 8.66], [4.32, 10.42, 0.82], [4.77, 1.38, 8.91], [9.21, 6.46, 7.72]], "Zr": [[8.62, 0.63, 5.6], [8.39, 8.16, 4.0], [2.11, 4.14, 1.26], [8.14, 5.96, 1.56], [0.76, 0.08, 7.93], [0.03, 8.86, 1.51], [6.27, 9.02, 6.63], [4.88, 5.4, 6.69]]}}, "density": {"method": "The volume that VASP's r²SCAN+rVV10 gave after the learned potential's quench.", "known_error": "It was 4% from the measured density (root mean square) in 45 oxide glasses and dense films.", "g_per_cm3": 3.67}, "thermal_conductivity": {"method": "Calculated by the harmonic theory of Allen and Feldman, in r²SCAN+rVV10 without spin, by our plane-wave PAW DFT code. That relaxed the cell's atoms again at its volume, to 0.003 eV/Å, and found its force constants by perturbation theory, at 500 eV and Γ. They were interpolated to 4×4×4 wavevectors, with the long-ranged forces of the Born charges. A mode's diffusivity sums its couplings to the others by the heat flux, and we gave that sum's delta function a Gaussian's standard deviation of 1.5 meV, which is four spacings of the lower half of the modes. The modes have Bose–Einstein statistics, and the structure is frozen at every temperature. Anharmonicity, the long free paths of sound waves, any electrons' heat and a film's interfaces are left out.", "known_error": "It usually reads low, and it failed its check on films. For about 55 bulk oxide glasses at room temperature, it gave a median 0.8 of the measured value, and 0.65 to 1.1 for eight in ten. About a quarter of those were measured as diffusivities, which we multiplied by our own heat capacities. For 19 oxide and nitride films the median was 0.8 too, but that range was 0.5 to 1.6, and it predicted the changes between one laboratory's films no better than assuming none. In–Zn and In–Ga–Zn oxides read 0.45 to 0.75, and no oxide of Hf or Zr could be checked. Other temperatures are nearly unchecked, and the cold values can be much lower still, as Si₃N₄'s was at 100 K.", "at_300_k_w_per_m_k": 1.24, "along_x_y_and_z_at_300_k_w_per_m_k": [1.14, 1.32, 1.25], "by_temperature_w_per_m_k": {"100 K": 0.5, "150 K": 0.767, "200 K": 0.973, "250 K": 1.13, "300 K": 1.24, "400 K": 1.38, "500 K": 1.46, "600 K": 1.51}}, "dielectric_response": {"method": "Perturbation theory in r²SCAN+rVV10 by our DFT code, on a shifted 2×2×2 mesh, with the ions' part from the harmonic modes at Γ. One soft mode can dominate that part in a cell.", "known_error": "These weren't themselves checked against measurements. In 356 oxide cells both constants were a median 2% above those of a method in VASP, whose static constant erred by about 25% against measured oxides. That one was 1.6 to 1.8 times too high for five of nine films with much La or Zr, and only 0.4 to 0.6 of the four highest measured constants, those of Nb₂O₅, SrTa₂O₆, LaLuO₃ and a bismuth borate.", "electronic_dielectric_constant": 3.18, "static_dielectric_constant": 13.7, "mean_born_charges_e": {"Al": 2.84, "O": -2.0, "Zr": 4.57}}, "run_times": ["r²SCAN+rVV10 relaxation, perturbation theory with a field and Allen–Feldman sums in our DFT code (99 atoms): 364 s on 16 vCPUs (AMD EPYC)."]}